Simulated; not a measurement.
{"step": "Ta((CH3)3CN)(N(CH3)2)2(NH2)* → Ta((CH3)3CN)(N(CH3)2)2* + NH2*", "face": "ε-TaN(10-11)", "about": "Part of a network of reactions for the thermal atomic layer deposition of TaN on itself. The slab was cut from the crystal at rev-vdW-DF2's lattice (a = 5.210, c = 2.913 Å), and is 9.2 Å thick, with its lowest 58% of atoms held and N outermost. In rev-vdW-DF2 it had the lowest surface energy of 12 endings with the film's own formula, of 4 low-index faces that aren't polar, each in its smallest cell. In rev-vdW-DF2's tests of this slab with Cl, CO and an adatom, a finer k-mesh than the energies' moved an energy of adsorption by up to 0.02 eV (0.7%), a wider cell (where the site was the same) by 0.006 eV (0.3%), and more held layers by 0.03 eV (1.1%), where the percentages are of those energies' mean size. Vibrations are taken on a rigid slab, so by the reduced mass the stretch of a bond to one of its N, other than H's, can be a quarter or more too low. The film is taken to be this form of the crystal, though it may grow in another, or be amorphous.", "method": "Plane-wave PAW DFT in our DFT code. rev-vdW-DF2 made the structures and vibrations, from starts that learned potentials proposed, and r²SCAN+rVV10, optB88-vdW and RPBE are single points on those structures. optB88-vdW is close kin to rev-vdW-DF2, so their agreement shows little, and RPBE has no dispersion, so it binds large fragments too weakly. A star marks what is adsorbed. Each fragment is alone in its cell on a clean face, where a film that grows is crowded and rough. Energies are electronic, with no zero-point energy unless they say so. The slab is Ta84N84, with its lowest 98 atoms held, in a cell of 1.96 nm² by 27.5 Å, with a dipole correction. Its k-mesh is 2×2 shifted for structures and 2×2 shifted for energies, which are extrapolated from a Gaussian smearing of 0.2 eV. Each energy had a search for lower electronic states. rev-vdW-DF2's also tested for a magnet, and the other methods have spin only where it found one. Wavenumbers are with the slab held still, so by the reduced mass the stretch of a bond to one of its atoms is too low, by up to about half where that atom is much the lighter. Reactants and products are each at their lowest found, and apart, from runs that aren't among those timed here. Atoms count as bonded within 1.22 times the sum of their covalent radii plus 0.1 Å, and hollows of different stacking aren't told apart.", "search": "The learned potential PET-MAD began 18 scans and 40 guesses with the bonds half made, and refined the lowest, which it also tried at 24 other places. Another learned potential climbed from 32 copies of the lowest tops. A second search began from a low pose of Ta((CH3)3CN)(N(CH3)2)2(NH2)* that DFT had relaxed, and DFT also tried pulling that apart. DFT tried 3 of the lowest paths, and a lower one may exist. Moves between sites and conformers are taken to be faster than the step. One calculator jumped between all these structures, which is the likely cause of any warning on its trajectory's energy.", "known_errors": ["Against 15 barriers of small molecules on Ru, Rh, Ir and NiAl, derived from measurements (three are those of functionals that match molecular beams, one of them RPBE), the mean absolute error was 0.41 eV (46% of the mean size) in rev-vdW-DF2, 0.50 (55%) in r²SCAN+rVV10, 0.35 (39%) in optB88-vdW and 0.16 (18%) in RPBE. On average rev-vdW-DF2 put the 7 from the gas 0.56 eV (77%) too low, the 5 splittings on the surface 0.29 eV (31%) too low and the 3 recombinations 0.28 eV (22%) too high. In rev-vdW-DF2, 29 differences between them of over 0.2 eV (0.87 on average) were 58% off, and 86% had the right sign. So rev-vdW-DF2 missed our pass mark (0.2 eV and 25%, with differences under 50% off and 85% right in sign). RPBE met it. Trends between faces are barely tested. No measured case had a halogen, a precursor or a large ligand, or was on Mo or a silicide.", "In all 26 whole reactions that were checked against tabulated enthalpies (of metal halides, carbonyls and RuO₄), all four methods put the way from the gaseous precursor to the film too far uphill, by a mean 1.6 to 1.9 eV a molecule (47% to 57% of the mean size). Their spread doesn't show this error, and how it's shared among the steps is unknown.", "A random 162 steps were searched again on PET-MAD alone, about three times as hard and from another seed. In rev-vdW-DF2 its top was over 0.1 eV lower (about 14% of a typical barrier) in 24, and that much higher in 11. Only 10 of the lower ones were converged saddles that lead to the products, and those were at most 0.5 eV lower.", "As a test of the program alone, VASP made r²SCAN+rVV10 single points on the same structures for 1099 steps of smaller fragments without spin. Its barriers differed from our DFT code's by a mean 0.004 eV (0.6% of their mean size), and by at most 0.03."], "outcome": "The top is a saddle that was converged on DFT's forces, with a negative curvature along its mode. DFT relaxations from its two sides gave the structures before and after it. Those could stop at 0.05 eV/Å, so either may be a shelf and no true minimum.", "top_above_the_reactants_eV": {"rev-vdW-DF2": 0.91, "r²SCAN+rVV10": 0.99, "optB88-vdW": 0.95, "RPBE": 1.12, "range": "0.21 eV, 21% of their mean size (0.08 eV without RPBE)"}, "reaction_energy_eV": {"rev-vdW-DF2": -1.09, "r²SCAN+rVV10": -1.17, "optB88-vdW": -1.11, "RPBE": -1.02, "range": "0.15 eV, 14% of their mean size (0.08 eV without RPBE)", "signs": "agree"}, "rates": {"about": "By transition-state theory, at kT/h over the highest in free energy of the top and the two sides, with no tunnelling, diffusion or count of equivalent paths. Where two fragments meet, a constant is per site, and is to be multiplied by both coverages. The adsorbate's atoms vibrate harmonically on a rigid slab, with imaginary modes and those under 50 cm⁻¹ raised to that, which understates the entropy of what is loosely bound.", "°C": [200, 300, 400], "forward": {"rev-vdW-DF2_zero_point_change_to_the_top_eV": -0.12, "rev-vdW-DF2_prefactor_over_the_top_at_300_°C_per_s": "1.9e+13", "log10_rate_constant_per_s": {"rev-vdW-DF2": [4.7, 6.3, 7.4], "r²SCAN+rVV10": [3.9, 5.6, 6.8], "optB88-vdW": [4.3, 6.0, 7.1], "RPBE": [2.5, 4.5, 5.9], "range": [2.2, 1.8, 1.5], "range_without_RPBE": [0.8, 0.7, 0.6]}}, "backward": {"rev-vdW-DF2_zero_point_change_to_the_top_eV": -0.03, "rev-vdW-DF2_prefactor_over_the_top_at_300_°C_per_s": "3.6e+12", "log10_rate_constant_per_s": {"rev-vdW-DF2": [-8.5, -4.8, -2.2], "r²SCAN+rVV10": [-10.2, -6.2, -3.4], "optB88-vdW": [-9.1, -5.3, -2.6], "RPBE": [-9.9, -6.0, -3.2], "range": [1.7, 1.4, 1.2], "range_without_RPBE": [1.7, 1.4, 1.2]}}}, "in_rev-vdW-DF2": {"apart": {"Ta((CH3)3CN)(N(CH3)2)2(NH2)*": "Ta to 1 N and 4 Ta; N to 1 Ta (×3)", "Ta((CH3)3CN)(N(CH3)2)2*": "Ta to 1 N and 4 Ta; N to 1 Ta (×2)", "NH2*": "N to 2 Ta"}, "along_the_path": {"before": {"eV_against_the_top_on_the_structures_mesh": -0.31, "parting_Ta1–N34_Å": 2.6, "bonded": "Ta to 2 N and 3 Ta; N to 1 Ta; C to 1 Ta; N to 2 Ta"}, "top": {"eV_against_the_top_on_the_structures_mesh": 0.0, "parting_Ta1–N34_Å": 3.22, "bonded": "Ta to 2 N and 4 Ta; N to 1 Ta (×2)"}, "after": {"eV_against_the_top_on_the_structures_mesh": -1.35, "parting_Ta1–N34_Å": 4.09, "bonded": "Ta to 2 N and 4 Ta; N to 1 Ta; N to 2 Ta"}}, "at_the_top": {"bonds_to_the_slab_Å": {"Ta1–N(s)": [2.12, 2.22], "Ta1–Ta(s)": [2.99, 3.1, 3.3, 3.56], "N15–Ta(s)": [2.11], "N34–Ta(s)": [2.05]}, "own_bonds_Å": {"C2–C6": 1.53, "C6–C7": 1.53, "C6–C11": 1.54, "Ta1–N15": 2.0, "C6–N15": 1.51, "Ta1–N20": 2.07, "C16–N20": 1.47, "N20–C21": 1.47, "Ta1–N29": 2.05, "C25–N29": 1.47, "N29–C30": 1.46}, "bader_charge_e": -0.31, "bader_charges_e": {"Ta1": 2.26, "C2": 0.02, "C6": 0.33, "C7": 0.0, "C11": 0.02, "N15": -1.3, "C16": 0.3, "N20": -1.1, "C21": 0.33, "C25": 0.31, "N29": -1.14, "C30": 0.31, "N34": -1.27}, "work_function_eV": {"clean": 4.27, "with_it": 3.44}, "d_band_centre_of_the_bonded_atoms_when_clean_eV": 0.92, "largest_move_of_a_slab_atom_Å": 0.16, "wavenumbers_cm-1": "121i 56 61 71 86 97 112 113 131 133 141 156 164 193 194 212 228 236 253 256 261 274 283 293 298 310 338 352 367 380 383 397 415 484 500 509 520 542 557 581 598 774 887 892 900 918 922 926 1001 1008 1011 1020 1055 1059 1093 1101 1107 1113 1141 1182 1193 1204 1207 1313 1341 1358 1367 1375 1397 1399 1401 1412 1414 1420 1422 1432 1435 1438 1443 1450 1452 1457 1459 1466 1483 2606 2833 2856 2873 2876 2894 2904 2907 2936 2944 2964 2967 2972 2995 2999 3008 3023 3028 3036 3044 3084 3278 3452", "structure_Å": "Ta1 0.00 0.00 1.27; C2 3.39 -0.81 2.52; H3 2.58 -1.54 2.68; H4 3.89 -1.05 1.56; H5 4.13 -0.91 3.33; C6 2.83 0.62 2.46; C7 3.96 1.64 2.32; H8 3.56 2.66 2.24; H9 4.60 1.43 1.45; H10 4.61 1.59 3.21; C11 2.12 0.92 3.79; H12 2.83 0.79 4.62; H13 1.28 0.24 3.96; H14 1.76 1.95 3.82; N15 1.87 0.71 1.31; C16 -0.31 -2.95 2.35; H17 -0.49 -3.55 3.26; H18 0.64 -3.32 1.91; H19 -1.17 -3.23 1.67; N20 -0.29 -1.52 2.64; C21 -0.60 -1.32 4.07; H22 -0.64 -0.26 4.31; H23 0.17 -1.79 4.71; H24 -1.57 -1.78 4.34; C25 -0.44 2.78 2.54; H26 -1.14 3.55 2.15; H27 -0.30 2.98 3.62; H28 0.51 2.93 2.02; N29 -0.99 1.43 2.35; C30 -2.27 1.39 3.05; H31 -3.09 1.79 2.42; H32 -2.53 0.37 3.38; H33 -2.22 1.99 3.97; N34 -3.08 -0.90 1.06; H35 -2.82 -1.89 1.11; H36 -2.95 -0.49 1.98; Ta(s) -1.26 -0.92 -1.29; Ta(s) -1.70 2.29 -0.87; Ta(s) 2.02 -1.48 -0.89; N(s) -0.18 0.91 -0.75; Ta(s) 1.76 1.90 -0.44; N(s) 0.20 -1.70 0.02; Ta(s) -4.02 0.07 -0.48"}}, "notes": ["Whatever has over nine atoms other than H is in a wider cell than the rest. Each energy is taken against its own cell's clean slab."], "run_times": ["a search for a fragment's poses with the learned potential PET-MAD (204 atoms): 2,293 s on 16 vCPUs (Intel Xeon).", "a search for a step's saddles with the learned potential PET-MAD, 2 runs (204 atoms): 2,668 to 3,380 s each on 16 vCPUs (AMD EPYC, Intel Xeon).", "rev-vdW-DF2 search for a saddle and its ends in our DFT code, with the learned potential PET-MAD choosing the steps, 4 runs (204 atoms): 6,338 to 24,600 s each on 16 vCPUs (Intel Xeon).", "rev-vdW-DF2 relaxation of a slab in our DFT code (168 atoms): 202 s on 16 vCPUs (Intel Xeon).", "a run of our DFT code that needed more memory, 2 runs (168 to 204 atoms): 312 to 476 s each on 16 vCPUs (AMD EPYC, Intel Xeon).", "rev-vdW-DF2 single point on a slab in our DFT code, with a search for lower electronic states, 2 runs (168 to 204 atoms): 699 to 890 s each on 32 vCPUs (AMD EPYC).", "r²SCAN+rVV10 single point on a slab in our DFT code, with a search for lower electronic states, 2 runs (168 to 204 atoms): 1,000 to 1,341 s each on 16 vCPUs (Intel Xeon).", "optB88-vdW single point on a slab in our DFT code, with a search for lower electronic states, 2 runs (168 to 204 atoms): 339 to 496 s each on 16 vCPUs (Intel Xeon).", "RPBE single point on a slab in our DFT code, with a search for lower electronic states, 2 runs (168 to 204 atoms): 324 to 431 s each on 16 vCPUs (Intel Xeon).", "rev-vdW-DF2 single point on a slab in our DFT code, with a search for lower electronic states (168 atoms): 192 s on 16 vCPUs (AMD EPYC).", "searches for saddles and their ends with a learned potential, and not DFT (204 atoms): 44 s on one shared H100.", "rev-vdW-DF2 force constants of an adsorbate by finite differences in our DFT code, 6 runs (204 atoms): 3,658 to 18,986 s each on 16 vCPUs (AMD EPYC, Intel Xeon)."]}